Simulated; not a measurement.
{"series": "Wet etching of Si(NH₂)₃–NHBH₂, with 3 further water molecules", "what_changes": "the etchant", "about": "These values are gathered from the members' own records, and the series may have further members that aren't given here. A pair of members is compared in the methods that have both. The methods disagree on it if two put it in opposite orders, each by more than any stated margin, and it's otherwise too close to tell if one is within that margin. Signs are counted likewise. A percentage is null where the mean size is within the margin. Agreement between methods doesn't show that they're right.", "quantities": [{"quantity": "the free-energy barrier at 25 °C, in kJ/mol, as the largest rise from the separate reactants, their complex or an intermediate", "methods_and_checks": ["Each cluster is a free molecule, whose name gives the bond that breaks after a dash, or as atoms 1 and 2 of its SMILES, and one step's rate isn't a film's etch rate. The functionals' values are def2-TZVPD single points by PySCF 2.15.1, in SMD water unless another continuum is named, on B3LYP-D4's structures, which a learned potential proposed, and with B3LYP-D4's vibrations. Any CCSD(T) is Psi4 1.11's DLPNO, with MP2's correction to the basis limit and ωB97M-V's solvation. The separate reactants are the cluster alone, and the etchant with its waters, each at 1 mol/L but for water, which is pure. Every method's barrier is along the path whose top is the lowest found by ωB97M-V, though it may start from a minimum beside that path, and every method's highest free energy is on that same path, which needn't be the lowest by the other methods. These calculations missed their check against measurements. ωB97M-V's barriers are 13 kJ/mol (17%) off on average for molecules in water, and order 49 of 53 clearly different pairs rightly, but its differences are about as far off as the measured ones are large. Against films' etch rates it's 27 kJ/mol (30%) off for Si, Ge and their compounds, and 44 (54%) too low for metals' oxides. It orders only 24 of 35 clear pairs of films rightly, and wrongly makes nitride faster than silica in dilute HF, and Ge slower than Si in H₂O₂.", {"for": ["OH⁻", "H₃O⁺ (hydrolysis)", "water, helped by H₃PO₄"], "about": "Water's own path also runs in such a bath, so a barrier above water's doesn't mean that this etchant slows the step."}, {"for": ["HF with H₃O⁺"], "about": "The etchant's parts start together, and the cost of bringing them together from a dilute bath is left out."}]}, {"quantity": "the path's highest free energy above the separate reactants at 25 °C, in kJ/mol", "methods_and_checks": ["Each cluster is a free molecule, whose name gives the bond that breaks after a dash, or as atoms 1 and 2 of its SMILES, and one step's rate isn't a film's etch rate. The functionals' values are def2-TZVPD single points by PySCF 2.15.1, in SMD water unless another continuum is named, on B3LYP-D4's structures, which a learned potential proposed, and with B3LYP-D4's vibrations. Any CCSD(T) is Psi4 1.11's DLPNO, with MP2's correction to the basis limit and ωB97M-V's solvation. The separate reactants are the cluster alone, and the etchant with its waters, each at 1 mol/L but for water, which is pure. Every method's barrier is along the path whose top is the lowest found by ωB97M-V, though it may start from a minimum beside that path, and every method's highest free energy is on that same path, which needn't be the lowest by the other methods. These calculations missed their check against measurements. ωB97M-V's barriers are 13 kJ/mol (17%) off on average for molecules in water, and order 49 of 53 clearly different pairs rightly, but its differences are about as far off as the measured ones are large. Against films' etch rates it's 27 kJ/mol (30%) off for Si, Ge and their compounds, and 44 (54%) too low for metals' oxides. It orders only 24 of 35 clear pairs of films rightly, and wrongly makes nitride faster than silica in dilute HF, and Ge slower than Si in H₂O₂.", {"for": ["OH⁻", "H₃O⁺ (hydrolysis)", "water, helped by H₃PO₄"], "about": "Water's own path also runs in such a bath, so a barrier above water's doesn't mean that this etchant slows the step."}, {"for": ["HF with H₃O⁺"], "about": "The etchant's parts start together, and the cost of bringing them together from a dilute bath is left out."}], "members": [{"member": "water", "ωB97M-V": 78.4, "PBE0-D3(BJ)": 71.6, "r²SCAN-D4": 65.0, "LC-ωPBE-D3(BJ)": 75.1, "CCSD(T)": 87.1, "ωB97M-V in C-PCM": 88.2}, {"member": "OH⁻", "ωB97M-V": 68.2, "PBE0-D3(BJ)": 68.3, "r²SCAN-D4": 62.4, "LC-ωPBE-D3(BJ)": 78.2, "CCSD(T)": 72.0, "ωB97M-V in C-PCM": 73.1}, {"member": "H₃O⁺ (hydrolysis)", "ωB97M-V": 18.7, "PBE0-D3(BJ)": 11.3, "r²SCAN-D4": -1.2, "LC-ωPBE-D3(BJ)": 7.1, "CCSD(T)": 24.8, "ωB97M-V in C-PCM": 32.2}, {"member": "HF", "ωB97M-V": 36.1, "PBE0-D3(BJ)": 36.8, "r²SCAN-D4": 20.9, "LC-ωPBE-D3(BJ)": 32.5, "CCSD(T)": 42.5, "ωB97M-V in C-PCM": 44.4}, {"member": "F⁻", "ωB97M-V": 114.9, "PBE0-D3(BJ)": 109.0, "r²SCAN-D4": 98.9, "LC-ωPBE-D3(BJ)": 119.1, "CCSD(T)": 119.8, "ωB97M-V in C-PCM": 120.9}, {"member": "HF₂⁻", "ωB97M-V": 69.9, "PBE0-D3(BJ)": 63.5, "r²SCAN-D4": 54.7, "LC-ωPBE-D3(BJ)": 68.9, "ωB97M-V in C-PCM": 80.4}, {"member": "HF with H₃O⁺", "ωB97M-V": -20.7, "PBE0-D3(BJ)": -21.8, "r²SCAN-D4": -20.7, "LC-ωPBE-D3(BJ)": -23.6, "ωB97M-V in C-PCM": -27.0}, {"member": "H₃PO₄", "ωB97M-V": 29.1, "PBE0-D3(BJ)": 20.6, "r²SCAN-D4": 15.0, "LC-ωPBE-D3(BJ)": 19.6, "ωB97M-V in C-PCM": 51.6}, {"member": "water, helped by H₃PO₄", "ωB97M-V": 8.0, "PBE0-D3(BJ)": 0.0, "r²SCAN-D4": 2.0, "LC-ωPBE-D3(BJ)": 1.4, "ωB97M-V in C-PCM": 26.4}], "agreement": {"margin": 4.0, "all methods": {"on_each_member's_sign": {"agree": 7, "disagree": 0, "too_close_to_tell": 2}, "on_each_pair's_order": {"agree": 32, "disagree": 2, "too_close_to_tell": 2}}, "PBE0-D3(BJ) against ωB97M-V": {"on_each_member's_sign": {"agree": 8, "disagree": 0, "too_close_to_tell": 1}, "on_each_pair's_order": {"agree": 34, "disagree": 0, "too_close_to_tell": 2}, "mean_difference": -4.81, "mean_absolute_difference_as_percent_of_the_mean_size": 10.1, "mean_absolute_difference_in_changes_between_members_as_percent_of_their_mean_size": 8.3}, "r²SCAN-D4 against ωB97M-V": {"on_each_member's_sign": {"agree": 7, "disagree": 0, "too_close_to_tell": 2}, "on_each_pair's_order": {"agree": 33, "disagree": 0, "too_close_to_tell": 3}, "mean_difference": -11.7, "mean_absolute_difference_as_percent_of_the_mean_size": 23.8, "mean_absolute_difference_in_changes_between_members_as_percent_of_their_mean_size": 14.6}, "LC-ωPBE-D3(BJ) against ωB97M-V": {"on_each_member's_sign": {"agree": 8, "disagree": 0, "too_close_to_tell": 1}, "on_each_pair's_order": {"agree": 34, "disagree": 0, "too_close_to_tell": 2}, "mean_difference": -2.7, "mean_absolute_difference_as_percent_of_the_mean_size": 11.9, "mean_absolute_difference_in_changes_between_members_as_percent_of_their_mean_size": 15.6}, "ωB97M-V in C-PCM against ωB97M-V": {"on_each_member's_sign": {"agree": 9, "disagree": 0}, "on_each_pair's_order": {"agree": 34, "disagree": 1, "too_close_to_tell": 1}, "mean_difference": 9.73, "mean_absolute_difference_as_percent_of_the_mean_size": 22.6, "mean_absolute_difference_in_changes_between_members_as_percent_of_their_mean_size": 19.3}, "CCSD(T) against ωB97M-V": {"on_each_member's_sign": {"agree": 5, "disagree": 0}, "on_each_pair's_order": {"agree": 10, "disagree": 0}, "mean_difference": 5.98, "mean_absolute_difference_as_percent_of_the_mean_size": 9.5, "mean_absolute_difference_in_changes_between_members_as_percent_of_their_mean_size": 4.8}}}, {"quantity": "the free energy of the whole reaction with the neutral reagent, between separate molecules with no explicit water at 25 °C, in kJ/mol", "methods_and_checks": ["Each cluster is a free molecule, whose name gives the bond that breaks after a dash, or as atoms 1 and 2 of its SMILES, and one step's rate isn't a film's etch rate. The functionals' values are def2-TZVPD single points by PySCF 2.15.1, in SMD water unless another continuum is named, on B3LYP-D4's structures, which a learned potential proposed, and with B3LYP-D4's vibrations. Any CCSD(T) is Psi4 1.11's DLPNO, with MP2's correction to the basis limit and ωB97M-V's solvation. The separate reactants are the cluster alone, and the etchant with its waters, each at 1 mol/L but for water, which is pure.", {"for": ["HF"], "about": "Against the NBS tables (Wagman et al., J. Phys. Chem. Ref. Data 11, Suppl. 2, 1982), ωB97M-V in SMD hydrates a lone HF 14 kJ/mol (43%) too weakly, and a water 4 kJ/mol (16%) too strongly, which by itself makes the side with HF too high."}], "members": [{"member": "water", "ωB97M-V": -57.4, "PBE0-D3(BJ)": -55.0, "r²SCAN-D4": -60.0, "LC-ωPBE-D3(BJ)": -55.7, "CCSD(T)": -55.4, "ωB97M-V in C-PCM": -61.0}, {"member": "HF", "ωB97M-V": -103.5, "PBE0-D3(BJ)": -99.4, "r²SCAN-D4": -107.2, "LC-ωPBE-D3(BJ)": -101.6, "CCSD(T)": -100.2, "ωB97M-V in C-PCM": -104.1}, {"member": "H₃PO₄", "note": "The form of N[Si](N)(N)OP(=O)(O)O that is used has NH₃(Si) and O(P) in place of the named form's NH₂(Si) and OH(P), since none was found that is clearly lower by ωB97M-V.", "ωB97M-V": -92.0, "PBE0-D3(BJ)": -94.7, "r²SCAN-D4": -97.8, "LC-ωPBE-D3(BJ)": -98.4, "CCSD(T)": -90.2, "ωB97M-V in C-PCM": -82.4}], "agreement": {"margin": 4.0, "all methods": {"on_each_member's_sign": {"agree": 3, "disagree": 0}, "on_each_pair's_order": {"agree": 2, "disagree": 0, "too_close_to_tell": 1}}, "PBE0-D3(BJ) against ωB97M-V": {"on_each_member's_sign": {"agree": 3, "disagree": 0}, "on_each_pair's_order": {"agree": 3, "disagree": 0}, "mean_difference": 1.27, "mean_absolute_difference_as_percent_of_the_mean_size": 3.6, "mean_absolute_difference_in_changes_between_members_as_percent_of_their_mean_size": 14.8}, "r²SCAN-D4 against ωB97M-V": {"on_each_member's_sign": {"agree": 3, "disagree": 0}, "on_each_pair's_order": {"agree": 3, "disagree": 0}, "mean_difference": -4.03, "mean_absolute_difference_as_percent_of_the_mean_size": 4.8, "mean_absolute_difference_in_changes_between_members_as_percent_of_their_mean_size": 6.9}, "LC-ωPBE-D3(BJ) against ωB97M-V": {"on_each_member's_sign": {"agree": 3, "disagree": 0}, "on_each_pair's_order": {"agree": 2, "disagree": 0, "too_close_to_tell": 1}, "mean_difference": -0.933, "mean_absolute_difference_as_percent_of_the_mean_size": 4.0, "mean_absolute_difference_in_changes_between_members_as_percent_of_their_mean_size": 18.0}, "CCSD(T) against ωB97M-V": {"on_each_member's_sign": {"agree": 3, "disagree": 0}, "on_each_pair's_order": {"agree": 3, "disagree": 0}, "mean_difference": 2.37, "mean_absolute_difference_as_percent_of_the_mean_size": 2.8, "mean_absolute_difference_in_changes_between_members_as_percent_of_their_mean_size": 3.3}, "ωB97M-V in C-PCM against ωB97M-V": {"on_each_member's_sign": {"agree": 3, "disagree": 0}, "on_each_pair's_order": {"agree": 3, "disagree": 0}, "mean_difference": 1.8, "mean_absolute_difference_as_percent_of_the_mean_size": 5.5, "mean_absolute_difference_in_changes_between_members_as_percent_of_their_mean_size": 28.6}}}]}